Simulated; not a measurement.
{"formula": "Fe3Ni2Pd", "space_group": "Cmmm", "property": "optical response and colour of a metal", "method": {"name": "r²SCAN", "program": "dft", "known_error": "In our tests on 21 metals, its reflectance near 633 nm missed the measured one by 4 percentage points in the median, but by 19 to 28 in copper, TiN and AuAl₂, and in an earlier test by 38 in VN."}, "notes": ["The spectrum is that of independent particles, without local fields or spin–orbit coupling. The free electrons' damping isn't calculated, but taken as 0.1 eV. The transitions between bands are smeared by 0.1 eV, and their lifetimes, which would smooth peaks and dips, are left out.", "A reflectance is a flat surface's at normal incidence, and the colour is that of its mirror reflection in daylight. They and ε are means over polarisations. The film is free-standing and has that mean ε, and the sunlight is AM1.5G. The sphere is far smaller than the wavelength, and a value for a range is a mean over photon energy.", "These are the figures of the magnetic order that is given, and can change much with that order. The plasma energy and colour can be far off if the moments are false.", "The lowest plasmon is taken as the first energy at which ε₁ rises through zero with an ε₂ under 2, or under 5 if that zero is sharp.", "The remaining notes are on the crystal's structure and ground state.", "r²SCAN puts the magnetic metals Cr, Fe and Co too low in energy beside many of their compounds, so one that has been made can seem unstable, most of all where that element is among its competing phases.", "r²SCAN can give a metal moments that are too large, or that the real one lacks, and can choose the wrong order."], "structure": {"cell": {"a": 3.652, "b": 10.821, "c": 3.652}, "sites": [["Fe", "2a", 0, 0, 0], ["Fe", "4i", 0, 0.3276, 0], ["Ni", "4j", 0, 0.1703, 0.5], ["Pd", "2c", 0.5, 0, 0.5]], "relaxed_in": "r²SCAN", "starting_structure": "a calculated one from the Alexandria database"}, "values": {"unscreened_plasma_energy_of_free_electrons_eV": 6.71, "least_unscreened_plasma_energy_over_polarisations_eV": 6.58, "polarisation_of_plasmon_and_onset": "none, as they are those of the mean ε", "lowest_plasmon_eV": null, "interband_onset_eV": null, "reflectance_percent": {"450 nm": 57, "550 nm": 63, "633 nm": 64, "650 nm": 64}, "permittivity_at_633_nm": {"ε1": -8.1, "ε2": 29}, "interband_ε2": {"0.5 eV": 16, "0.75 eV": 7.8, "1 eV": 10, "1.25 eV": 17, "1.5 eV": 26, "2 eV": 27, "3 eV": 16, "5 eV": 5.6}, "plasmonic_quality_−ε1/ε2_at_633_nm": 0.28, "colour_CIELAB": {"L*": 83, "a*": 0, "b*": 5, "C*": 5}, "sunlight_absorbed_by_an_opaque_piece_percent": 34, "daylight_through_a_10_nm_film_percent": 19, "width_of_hyperbolic_range_eV": 0.0, "absorption_of_a_small_sphere_in_water_um2_per_um3": {"400 to 700 nm": 13, "700 to 1350 nm": 5.5}, "mean_interband_ε2_from_800_to_2500_nm": 14}, "ground_state": {"method": "r²SCAN", "program": "dft", "energy_above_hull_meV_per_atom": 25, "magnetic_order": "ferromagnetic"}, "notes_on_the_results": {"notes": ["The free electrons' plasma energy is 6.71 eV (6.6 along a, 6.7 along b and 6.9 along c). The mean ε₁ first rises through zero at 1.33 eV, but with an ε₂ of 22 that is too damped to count as a plasmon. The mean ε has no plasmon up to 24 eV.", "Up to 8 eV, the mean ε₂ of the transitions between bands has a local peak of 31 at 1.8 eV. It is already over 1 at 0.3 eV, the lowest energy that is looked at, so no onset is given.", "At 633 nm, depending on the polarisation, it reflects 66% along a, 67% along b and 60% along c, a contrast of 7 points.", "Between 0.5 and 5 eV, a small sphere of it in water absorbs with its most prominent peak at 1.20 eV, where its cross-section for each volume is 7.0 μm² per μm³ and ε is −8.6 + 17i for the polarisation that absorbs most. By 5 eV that cross-section has risen further, to 94. The sphere's plasmon needs ε₁ near −3.5 and a small ε₂.", "From 1.27 eV to 1.44 eV, ε₁ is negative for one polarisation and positive for another, and that is the widest of several such stretches. But to count as hyperbolic it has to be larger in size than ε₂ in both, and no such range is 0.05 eV wide. Within that stretch it comes nearest at 1.34 eV, where ε is 0.72 + 24i along a, 2.5 + 24i along b and −2.3 + 19i along c."]}, "run_times": {"this_property": ["r²SCAN single point with independent-particle optics (6 atoms, 1,200 k-points, 600-point k-mesh for the optics, 112 bands, k·p interpolation between the k-points, spin-polarised): 3.4 min on 4 vCPUs (AMD EPYC)."]}}